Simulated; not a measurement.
{"formula": "Cu2CdSiSe3S", "space_group": "Cm", "property": "Bader charges", "method": {"name": "r²SCAN, with Bader's analysis of the density", "program": "our DFT code", "known_error": "In our tests on over 100 crystals, our DFT code's and VASP's mean charges of an element differed by 0.01 e in the median, and by about 0.3 e at most, in perchlorates, where our DFT code's match a calculation with all the electrons."}, "notes": ["A Bader charge is not an oxidation state: in a salt it's usually smaller, and in an alloy it also counts how the atoms share the space.", "Our own script averages the atoms' charges, and gives any maximum of the density on a bond between two like atoms of a non-metal or metalloid to those atoms.", "The remaining notes are on the crystal's structure and ground state.", "r²SCAN puts Cu's and Ag's filled d levels too high, so such a compound's gap is typically 0.6 to 1.1 eV too narrow, and can close."], "values": {"mean_charges_e": {"Cu": 0.45, "Cd": 0.86, "Si": 2.24, "Se": -0.95, "S": -1.14}, "mean_basin_volumes_Å3": {"Cu": 14.9, "Cd": 20.7, "Si": 8.5, "Se": 29.2, "S": 25.5}}, "structure": {"cell": {"a": 7.997, "b": 8.022, "c": 6.658, "beta": 126.3}, "sites": [["Cu", "4b", 0, 0.2357, 0], ["Cd", "2a", 0.4883, 0, 0.4791], ["Si", "2a", 0.9994, 0, 0.4805], ["Se", "2a", 0.6422, 0, 0.2172], ["Se", "4b", 0.1273, 0.2235, 0.7484], ["S", "2a", 0.0897, 0, 0.2321]], "relaxed_in": "r²SCAN", "starting_structure": "a calculated one from the Open Quantum Materials Database"}, "ground_state": {"method": "r²SCAN", "program": "our DFT code", "energy_above_hull_meV_per_atom": 7, "magnetic_order": "none"}, "run_times": {"this_property": ["Our DFT code, r²SCAN single point with Bader charges (8 atoms, 245 k-points): 22 s on 4 vCPUs (AMD EPYC)."]}}